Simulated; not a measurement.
{"formula": "Na2CdIrCl8", "space_group": "P2/m", "property": "orbital make-up of the electronic states", "method": {"name": "r²SCAN+rVV10, with Löwdin's projections of the states", "program": "our DFT code", "known_error": "In our tests on 61 crystals, our DFT code and VASP agreed within 0.05 eV on a centre and 1 point on a share nine times in ten, but another choice of orbitals often changes a share by 10 to 60% of itself, and typically moves a centre by 0.1 eV, or by 0.3 for an early metal's d and 0.7 for a metal's p."}, "notes": ["Our DFT code projects the states on free atoms' orbitals, made orthogonal by Löwdin's method, and our own script averages over energy, so counts and shares are approximate.", "A shell's centre is the mean energy of the middle 80% of its filled states, over all its element's atoms, and its marks are the means around their 10% and 90% points. Its count includes its share of the bonds, so a formally empty shell has one too.", "In our tests against measurement (in arXiv:1505.05245 and arXiv:2007.11150), r²SCAN put the d states of Zn and Cd 1.6 to 3.2 eV too high.", "Energies are from the valence-band top, and states are counted down to −12 eV, or −17 for Cd 4d and Cl 3p. A shell may have gaps between its marks, so its centre is a mean and needn't be a level. Weight in a distant band can pull a mark far out, and the centre too.", "The shares of the highest filled and the lowest empty state are means over any states that are degenerate with them. Those within 0.3 eV can differ, since a flatter band nearby can outweigh that state.", "The rest of the states lies in shells that aren't named, such as most elements' outer s, or in no orbital, as between the atoms. Most metals' empty p shells aren't projected on, so their neighbours' counts and shares take in part of that weight.", "These states are calculated without spin–orbit coupling, which would split Ir 5d.", "The remaining notes are on the crystal's structure and ground state.", "Without a U, the gap in r²SCAN+rVV10 of a compound with moments on an open d shell can be several times too narrow.", "The magnetic orders were compared without spin–orbit coupling, which is strong on Ir, and can change which is lowest.", "r²SCAN+rVV10 can choose the wrong magnetic order, or give one to a crystal that really has none."], "values": {"filled_shells": {"Cd 4d": {"electrons_per_atom": 10.0, "centre_eV": -7.21, "lower_mark_eV": -7.3, "upper_mark_eV": -6.8}, "Ir 5d": {"electrons_per_atom": 7.1, "centre_eV": -3.18, "lower_mark_eV": -5.3, "upper_mark_eV": -0.3}, "Cl 3p": {"electrons_per_atom": 5.5, "centre_eV": -2.35, "lower_mark_eV": -4.8, "upper_mark_eV": -0.9}}, "shares_within_0.3_eV_of_the_valence_band_top_percent": {"Cl 3p": 54, "Ir 5d": 44, "Cd 4d": 1, "the rest": 1}, "shares_within_0.3_eV_of_the_conduction_band_bottom_percent": {"Ir 5d": 55, "Cl 3p": 44, "the rest": 1}, "shares_of_the_highest_filled_state_percent": {"Cl 3p": 53, "Ir 5d": 46, "the rest": 1}, "shares_of_the_lowest_empty_state_percent": {"Ir 5d": 56, "Cl 3p": 43, "the rest": 1}}, "structure": {"cell": {"a": 5.864, "b": 7.9, "c": 6.194, "beta": 92.51}, "sites": [["Na", "2i", 0, 0.2512, 0], ["Cd", "1g", 0.5, 0, 0.5], ["Ir", "1h", 0.5, 0.5, 0.5], ["Cl", "2m", 0.2445, 0, 0.1757], ["Cl", "2n", 0.2793, 0.5, 0.1819], ["Cl", "4o", 0.2724, 0.2869, 0.6391]], "relaxed_in": "r²SCAN+rVV10", "starting_structure": "a calculated one from the Alexandria database"}, "ground_state": {"method": "r²SCAN+rVV10", "program": "our DFT code", "energy_above_hull_meV_per_atom": 56, "magnetic_order": "antiferromagnetic"}, "run_times": {"this_property": ["Our DFT code, r²SCAN+rVV10 single point with density of states (24 atoms, 4×4×4 k-mesh, 7×7×7 k-mesh for the density of states, spin-polarised): 69 s on 16 vCPUs (AMD EPYC)."]}}